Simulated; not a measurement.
{"formula": "LaVFe11", "space_group": "Imm2", "property": "magnetic ground state among collinear orders", "method": {"name": "r²SCAN", "program": "dft", "known_error": "On metals of V to Ni other than oxides and halides in our tests, it told rightly whether a magnet has a net moment or is an antiferromagnet in 82 of 96, made strong magnets' net moments 14% too large on average, and gave moments to 13 of 22 that have no magnetic order. Its competing phases and elements may have used any of our builds. Put on one zero, their energies agreed within 0.13 meV per atom in nine of ten, but about one magnetic run in fifty ended in another state."}, "notes": ["The moments are spins alone, and a site's is that within a sphere whose radius is about 0.4 of its atom's shortest bond.", "A label such as Fe1 counts that element's sites, in the structure's order.", "Moments that are too large can reverse the polarisation's sign, as they do in iron.", "r²SCAN puts the magnetic metals Cr, Fe and Co too low in energy beside many of their compounds, so one that has been made can seem unstable, most of all where that element is among its competing phases.", "In our tests r²SCAN made most magnetic metals' net moments too large, a few by over half. A weak moment can be several times too large, and even a large one may not be real."], "caution": "Some of these results are doubtful; see the notes after them.", "values": {"magnetic_order": "ferrimagnetic", "kind_of_order_is_decided_in_this_method": true, "net_moment_μB_per_formula_unit": 25.2, "magnetisation_T": 1.64, "site_moments_μB": {"La": -0.36, "V": -1.97, "Fe1": 2.79, "Fe2": 2.8, "Fe3": 2.74, "Fe4": 2.84, "Fe5": 2.93, "Fe6": 2.6}, "spin_polarisation_at_fermi_level_percent": -41, "list_of_orders": [{"order": "the ground state's order (spins opposed in all of the Fe1–V pairs at 2.36 Å, none of the Fe5–Fe5 pairs at 2.45 Å, none of the Fe4–Fe6 pairs at 2.46 Å, none of the Fe2–Fe6 pairs at 2.47 Å, none of the Fe3–Fe6 pairs at 2.48 Å, none of the Fe4–Fe6 pairs at 2.50 Å and none of the Fe1–Fe2 pairs at 2.62 Å)", "energy_meV_per_magnetic_atom": 0}, {"order": "spins opposed in all of the Fe1–V pairs at 2.36 Å, none of the Fe5–Fe5 pairs at 2.45 Å, half of the Fe4–Fe6 pairs at 2.46 Å, none of the Fe2–Fe6 pairs at 2.47 Å, none of the Fe3–Fe6 pairs at 2.48 Å, half of the Fe4–Fe6 pairs at 2.50 Å and none of the Fe1–Fe2 pairs at 2.62 Å", "energy_meV_per_magnetic_atom": 85}, {"order": "spins opposed in all of the Fe1–V pairs at 2.36 Å, none of the Fe5–Fe5 pairs at 2.45 Å, none of the Fe4–Fe6 pairs at 2.46 Å, all of the Fe2–Fe6 pairs at 2.47 Å, none of the Fe3–Fe6 pairs at 2.48 Å, none of the Fe4–Fe6 pairs at 2.50 Å and all of the Fe1–Fe2 pairs at 2.62 Å", "energy_meV_per_magnetic_atom": 90}]}, "structure": {"cell": {"a": 4.787, "b": 8.645, "c": 8.661}, "sites": [["La", "2a", 0, 0, 0], ["V", "2a", 0, 0, 0.3704], ["Fe", "2a", 0, 0, 0.6431], ["Fe", "2b", 0, 0.5, 0.2654], ["Fe", "2b", 0, 0.5, 0.7432], ["Fe", "4d", 0, 0.2746, 0.5071], ["Fe", "4d", 0, 0.3583, 0.0071], ["Fe", "8e", 0.2483, 0.2486, 0.7546]], "relaxed_in": "r²SCAN", "starting_structure": "a guess, made by putting other elements into another crystal's structure, and relaxing or resizing it with learned potentials"}, "ground_state": {"method": "r²SCAN", "program": "dft", "energy_above_hull_meV_per_atom": 83}, "notes_on_the_results": {"notes": ["By their coarse meshes of k-points, the list's energies can be several meV off.", "The polarisation is averaged over about 0.1 eV, and is negative since it favours the minority spin.", "Spins are opposed in all of the Fe1–V pairs at 2.36 Å and in none of the Fe6–Fe6 pairs at 2.38 Å.", "This is the lowest state found from 60 collinear starts. The list's distances and energies, per V or Fe atom, are from rougher runs with fewer k-points, on the structure relaxed from parallel spins. Some spins of a parallel start turned over by themselves, so there is no relaxed parallel state to compare with. The list leaves out further states, from +94 up."]}}